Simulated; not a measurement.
{"formula": "NbFe4Al3", "space_group": "P4/mmm", "property": "magnetocrystalline anisotropy and orbital moments", "method": {"name": "r²SCAN with spin–orbit coupling, in the projected form, by second variation, summed by tetrahedra, without the spins' canting", "program": "dft", "known_error": "On 20 ferromagnetic metals in our tests, given their measured structures and orders, it had the measured easy direction for 16 and the anisotropy constant within a factor of two for 10, but another order can reverse its sign. r²SCAN has no unique form for spins that can tilt. On 60 random magnets with small cells, in the DFT code but with smearing, older PAW data and coarser k-meshes, the spin–orbit part in its multicollinear form, which we trust less, differed from the projected form's by a median of 21%, and had the other sign for 6."}, "notes": ["In the calculated order, spins are opposed in all of the Fe–Fe pairs at 2.84 Å and in none at 2.98 Å. The real crystal's pattern can be another.", "The anisotropy is for 0 K, and includes the dipolar energy. We haven't tested the orbital moments against measurements.", "The remaining notes are on the crystal's structure and ground state.", "r²SCAN puts the magnetic metals Cr, Fe and Co too low in energy beside many of their compounds, so one that has been made can seem unstable, most of all where that element is among its competing phases.", "r²SCAN can give a metal moments that are too large, or that the real one lacks, and can choose the wrong order."], "values": {"anisotropy_constant_MJ_per_m3": -0.089, "anisotropy_energy_meV_per_magnetic_atom": -0.014, "easy_plane_at_right_angles_to": "c", "direction_is_clear_of_the_k_point_error": false, "orbital_moments_μB": {"spins along c": {"Fe": 0.054}, "spins along a": {"Fe": 0.052}}}, "structure": {"cell": {"a": 4.208, "c": 5.854}, "sites": [["Nb", "1a", 0, 0, 0], ["Fe", "4i", 0, 0.5, 0.2571], ["Al", "1b", 0, 0, 0.5], ["Al", "1c", 0.5, 0.5, 0], ["Al", "1d", 0.5, 0.5, 0.5]], "relaxed_in": "r²SCAN", "starting_structure": "a calculated one from the Alexandria database"}, "ground_state": {"method": "r²SCAN", "program": "dft", "energy_above_hull_meV_per_atom": 97, "magnetic_order": "antiferromagnetic"}, "notes_on_the_results": {"notes": ["Spin–orbit coupling is added to the collinear state by second variation. In r²SCAN the spin moments within atomic spheres are Fe ±2.01 μB.", "The spins come out lying in the plane at right angles to c. Along c they cost 0.0145 meV per magnetic atom more, so K = −0.089 MJ/m³, to within about 0.100 from the k-points and how they are summed. K is too near its error, so which direction is easier isn't settled.", "In meV per magnetic atom, the energy along a less that along c is made of +0.033 from spin–orbit coupling in second variation with smearing, −0.002 from removing the smearing and −0.045 from the dipolar fields between the atoms (without a sample's shape). Half the change in each element's spin–orbit energy is Nb +0.044, Fe −0.014, Al +0.005. That splits what two elements cause together equally between them, and would add up to the first part if second order were exact.", "Orbital moments are means over a site's atoms, projected on orthogonalised (Löwdin) atomic orbitals, in second variation, and positive where parallel to the atom's spin.", "The dipolar part is summed over the spin density of the run without spin–orbit coupling. It leaves out each atom's field on itself, taking an atom to be all the points that lie nearest to it. With touching spheres as the atoms, it would be −0.042 meV per magnetic atom, in place of −0.045.", "In its projected form, r²SCAN sees the spin density only along the direction that is being tested, so a tilt of the spins away from that direction has no exchange field. Symmetry lets the spins cant when they lie along some of these directions. The projected form leaves out the energy of that canting, which can exceed the whole anisotropy, and reverse its sign.", "The finest k-mesh has 15,309 points. The directions' energies are summed on it by tetrahedra, which have no smearing but converge more slowly with the k-mesh. The density, the spin and orbital moments and the elements' shares have a Gaussian smearing of 0.1 eV. The PAW data and the cutoff, of 561 eV, are the defaults of the DFT code."]}, "run_times": {"this_property": ["r²SCAN single point (8 atoms, 567 k-points, spin-polarised): 30 s on 4 vCPUs (Intel Xeon).", "NumPy and SciPy, dipolar sum over the spin density: 5 s on 4 vCPUs (Intel Xeon).", "r²SCAN single point with force-theorem magnetic anisotropy, continued from the converged state, 2 runs (8 atoms, 567 k-points, spin-polarised): 4.5 min (4,536-point k-mesh for the non-self-consistent bands) and 9.0 min (15,309-point k-mesh for the non-self-consistent bands) on 4 vCPUs (Intel Xeon).", "Together these used 56 vCPU-minutes."]}}